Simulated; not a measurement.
{"formula": "LaIrAl5", "space_group": "P4/mmm", "property": "optical response and colour of a metal", "method": {"name": "r²SCAN", "program": "dft", "known_error": "In our tests on 21 metals, its reflectance near 633 nm missed the measured one by 4 percentage points in the median, but by 19 to 28 in copper, TiN and AuAl₂, and in an earlier test by 38 in VN."}, "notes": ["The spectrum is that of independent particles, without local fields or spin–orbit coupling. The free electrons' damping isn't calculated, but taken as 0.1 eV. The transitions between bands are smeared by 0.1 eV, and their lifetimes, which would smooth peaks and dips, are left out.", "A reflectance is a flat surface's at normal incidence, and the colour is that of its mirror reflection in daylight. They and ε are means over polarisations. The film is free-standing and has that mean ε, and the sunlight is AM1.5G. The sphere is far smaller than the wavelength, and a value for a range is a mean over photon energy. The dip is the lowest clear local minimum from 390 to 750 nm, and its place is only rough.", "r²SCAN misplaces the f levels of La, so the transitions from or to them are unreliable.", "The lowest plasmon is taken as the first energy at which ε₁ rises through zero with an ε₂ under 2, or under 5 if that zero is sharp. The strongest peak of energy loss can lie far higher. Over 8 eV ε₁ often grazes zero, so the plasmon can be many eV wide, and another zero could have counted. Its energy hasn't been tested against measurement."], "values": {"unscreened_plasma_energy_of_free_electrons_eV": 4.59, "least_unscreened_plasma_energy_over_polarisations_eV": 2.88, "polarisation_of_plasmon_and_onset": "across c", "lowest_plasmon_eV": 15.26, "interband_onset_eV": null, "reflectance_percent": {"450 nm": 48, "550 nm": 47, "633 nm": 53, "650 nm": 53}, "permittivity_at_633_nm": {"ε1": -0.1, "ε2": 18}, "dip_in_reflectance": {"wavelength_nm": 480, "reflectance_percent": 45}, "interband_ε2": {"0.5 eV": 28, "0.75 eV": 26, "1 eV": 32, "1.25 eV": 24, "1.5 eV": 21, "2 eV": 17, "3 eV": 16, "5 eV": 7.7}, "plasmonic_quality_−ε1/ε2_at_633_nm": 0.01, "colour_CIELAB": {"L*": 75, "a*": 2, "b*": 2, "C*": 3}, "sunlight_absorbed_by_an_opaque_piece_percent": 44, "daylight_through_a_10_nm_film_percent": 28, "width_of_hyperbolic_range_eV": 0.0, "absorption_of_a_small_sphere_in_water_um2_per_um3": {"400 to 700 nm": 16, "700 to 1350 nm": 5.8}, "mean_interband_ε2_from_800_to_2500_nm": 26}, "structure": {"cell": {"a": 4.365, "c": 7.111}, "sites": [["La", "1a", 0, 0, 0], ["Ir", "1b", 0, 0, 0.5], ["Al", "1c", 0.5, 0.5, 0], ["Al", "4i", 0, 0.5, 0.3132]], "relaxed_in": "r²SCAN", "starting_structure": "a calculated one from the Alexandria database"}, "ground_state": {"method": "r²SCAN", "program": "dft", "energy_above_hull_meV_per_atom": 73, "magnetic_order": "none"}, "notes_on_the_results": {"notes": ["The free electrons' plasma energy is 4.59 eV (5.2 across c and 2.9 along c). The plasmon is given for light polarised across c, where the crystal conducts best. That polarisation's ε₁ first rises through zero at 2.20 eV, but with an ε₂ of 13 that is too damped to count as a plasmon. The lowest zero that is sharp, or has little loss, is the plasmon at 15.26 eV.", "Up to 8 eV, the mean ε₂ of the transitions between bands has local peaks of 31 at 1.0 eV and 11 at 5.4 eV. For light polarised across c, the ε₂ of the transitions between bands is already over 1 at 0.3 eV, the lowest energy that is looked at, so no onset is given. A clear window, in which it stays under 1 just above the plasmon, is looked for only where the plasmon lies under 5 eV.", "At 633 nm, by axis, ε is −2.5 + 15i across c and 4.7 + 23i along c.", "Between 0.5 and 5 eV, a small sphere of it in water absorbs with its most prominent peak at 4.92 eV, where its cross-section for each volume is 57 μm² per μm³ and ε is −2.2 + 6.2i for the polarisation that absorbs most. The sphere's plasmon needs ε₁ near −3.5 and a small ε₂.", "From 3.64 eV to 5.40 eV, ε₁ is negative for one polarisation and positive for another, and that is the widest of several such stretches. But to count as hyperbolic it has to be larger in size than ε₂ in both, and no such range is 0.05 eV wide. Within that stretch it comes nearest at 3.84 eV, where ε is 2.7 + 7.9i across c and −6.0 + 11i along c."]}, "run_times": {"this_property": ["r²SCAN single point with independent-particle optics (7 atoms, 432 k-points, 80 bands, k·p interpolation between the k-points): 48 s on 4 vCPUs (AMD EPYC)."]}}